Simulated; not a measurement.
{"formula": "NaGaS2", "space_group": "I-42d", "property": "relaxed structure and formation energy", "method": {"name": "r²SCAN", "program": "dft", "known_error": "On compounds other than oxides and halides in our tests, it missed measured formation enthalpies by 0.06 eV per atom and volumes by 1.6% on average. Its competing phases and elements may have used any of our builds. Put on one zero, their energies agreed within 0.13 meV per atom in nine of ten, but about one magnetic run in fifty ended in another state."}, "notes": ["A learned potential took the relaxation's first steps, and DFT finished it. No distortion of lower symmetry was looked for, except any that an order of spins or orbitals brings, so the crystal may be unstable against one.", "The hull is built from a list of measured and predicted phases of these elements, in the same method. Most of those were relaxed by a learned potential and then loosely by DFT, which in a few left the potential's cell as it was.", "The formation energy is relative to bcc Na, α-Ga and orthorhombic S₈.", "The gap in r²SCAN is typically 20 to 30% too narrow, by our tests."], "structure": {"cell": {"a": 6.329, "c": 9.085}, "sites": [["Na", "4a", 0, 0, 0], ["Ga", "4b", 0, 0, 0.5], ["S", "8d", 0.3129, 0.25, 0.125]], "relaxed_in": "r²SCAN", "before_relaxation": {"source": "a calculated one, made by putting other elements into a structure from the Materials Project or the Crystallography Open Database and relaxing it with the learned potential PET-OMat", "space_group": "I-42d", "cell": {"a": 6.303, "c": 9.565}, "sites": [["Na", "4a", 0, 0, 0], ["Ga", "4b", 0, 0, 0.5], ["S", "8d", 0.3127, 0.25, 0.125]]}}, "values": {"formation_energy_eV_per_atom": -1.134, "energy_above_hull_meV_per_atom": 0, "cohesive_energy_eV_per_atom": 3.59, "band_gap_eV": 3.28, "gap_is_direct": true, "least_direct_gap_eV": 3.28, "density_g_per_cm3": 2.86, "volume_Å3_per_atom": 22.75, "magnetic_order": "none", "dimensions_of_bonding": 3, "is_polar": false, "nearest_neighbours_Å": {"Ga–S": 2.28, "Na–S": 2.78}, "neighbours": {"Na": "4 S at 2.78 Å [NaS₄, with angles of 100 and 132°]", "Ga": "4 S at 2.28 Å [GaS₄ tetrahedron, angles 104 to 120°]", "S": "2 Ga at 2.28 Å (117° apart) and 2 Na at 2.78 Å"}, "shortest_distances_of_other_pairs_Å": {"Na–Na": 3.9, "Na–Ga": 3.9, "Ga–Ga": 3.9}, "lowest_mixture_of_other_formulas": [{"formula": "Na4Ga2S5", "space_group": "P2_1/c", "share_of_atoms": 0.55, "formation_energy_eV_per_atom": -1.207, "structure_is_from": "the Materials Project"}, {"formula": "NaGa3S5", "space_group": "R32", "share_of_atoms": 0.45, "formation_energy_eV_per_atom": -0.973, "structure_is_by_analogy": true}], "energy_above_that_mixture_meV_per_atom": -32}, "notes_on_the_results": {"notes": ["Through its 4 S, Na shares corners with 4 Na (Na–S–Na 89°) and 8 Ga. Through its 4 S, Ga shares corners with 8 Na and 4 Ga (Ga–S–Ga 117°).", "Another structure of this formula, one built by analogy with a form of LiGaS₂, in space group Pna2_1, lies 10 meV per atom above the crystal.", "The relaxed crystal is itself among the listed phases, one built by analogy with a form of NaGaTe₂.", "No moments survive from a start with parallel spins.", "The band gap is direct, at Γ."]}, "run_times": {"relaxation_and_ground_state": ["The learned potential PET-MAD, first guess at the structure, which DFT may not use (8 atoms): 11 s on 4 vCPUs (AMD EPYC).", "r²SCAN single point, 2 runs (8 atoms): 5 s (200 k-points) and 6 s (75 k-points, spin-polarised) on 4 vCPUs.", "r²SCAN relaxation (8 atoms, 75 k-points, 3 steps): 6 s on 4 vCPUs (AMD EPYC 9R45).", "r²SCAN single point with band energies, 2 runs (8 atoms, 75 k-points): 5 s (bands at 3 k-points) and 13 s (bands at 59 k-points) on 4 vCPUs (Intel Xeon Platinum 8488C).", "Together these used 3.1 vCPU-minutes."]}}